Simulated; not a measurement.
{"formula": "BiCrSnO6", "space_group": "P4_2nm", "property": "infrared spectrum", "method": {"name": "r²SCAN+U (U = 1 eV on Cr), from the harmonic vibrations at Γ and the Born charges, with those charges from Berry phases, and with the electronic permittivity in HSE06", "program": "dft", "known_error": "In our tests of r²SCAN on 200 measured infrared and Raman lines of 41 crystals, half of the frequencies were within 1.6% and nine in ten within 7%, soft ones worst, but no intensity was compared with a measurement; none of those tests was on a magnet."}, "notes": ["In our tests HSE06's electronic permittivity was 5% below the measured one in MnO, and 7 to 25% below PBEsol+U's in four oxides.", "By symmetry, the optical modes are 3B1 + 9B2, seen in Raman spectra alone; 8A1 + 14E, seen in both Raman and infrared spectra; and 3A2, seen in neither.", "Only a few kinds of bond are examined in naming a mode's motion, so it may also stretch others.", "The lines are at their harmonic, transverse frequencies. Stability away from Γ wasn't calculated. Intensities are areas, averaged over directions and for a mole of the formula as it's written. A relative one has the largest as 100, and is null where symmetry forbids the line. Brackets give the direction of the field that is absorbed. Only the main shares of the kinetic energy are given.", "r²SCAN can greatly overstate the polar distortion of a salt of Pb or Bi, and the frequencies and the static permittivity may then be well off.", "The values leave out spin–orbit coupling.", "The remaining notes are on the crystal's structure and ground state.", "In our tests on oxides, the gap in r²SCAN with a U missed measured ones by 0.5 eV on average, and was about as often too wide as too narrow.", "r²SCAN+U can choose the wrong magnetic order, or give one to a crystal that really has none."], "caution": "The crystal's structure or ground state is in some doubt; see the notes after the results.", "structure": {"cell": {"a": 4.735, "c": 9.557}, "sites": [["Bi", "2a", 0, 0, 0], ["Cr", "2a", 0, 0, 0.3334], ["Sn", "2a", 0, 0, 0.6674], ["O", "4c", 0.1861, 0.1861, 0.4964], ["O", "4c", 0.1921, 0.1921, 0.1744], ["O", "4c", 0.2016, 0.2016, 0.8306]], "relaxed_in": "r²SCAN+U (U = 1 eV on Cr)", "starting_structure": "a calculated one from the Alexandria database"}, "values": {"infrared_active_lines": 22, "strongest_line_cm-1": 461, "its_intensity_km_per_mol": 2103, "total_intensity_km_per_mol": 6951, "highest_polar_longitudinal_frequency_cm-1": 712, "lines": [{"frequency_cm-1": 84, "symmetry": "E (⊥ c)", "relative_intensity": 0, "raman_active": true, "kinetic_energy": "Bi 69%, Sn 25%"}, {"frequency_cm-1": 102, "symmetry": "B1", "relative_intensity": null, "raman_active": true, "kinetic_energy": "O 100%"}, {"frequency_cm-1": 143, "symmetry": "B2", "relative_intensity": null, "raman_active": true, "kinetic_energy": "Bi 68%, Sn 21%"}, {"frequency_cm-1": 145, "symmetry": "E (⊥ c)", "relative_intensity": 0, "raman_active": true, "kinetic_energy": "Sn 48%, Cr 24%"}, {"frequency_cm-1": 178, "symmetry": "E (⊥ c)", "relative_intensity": 3, "raman_active": true, "kinetic_energy": "Bi 43%, Sn 30%, O 25%"}, {"frequency_cm-1": 194, "symmetry": "A2", "relative_intensity": null, "raman_active": false, "kinetic_energy": "O 100%"}, {"frequency_cm-1": 209, "symmetry": "A2", "relative_intensity": null, "raman_active": false, "kinetic_energy": "O 100%"}, {"frequency_cm-1": 214, "symmetry": "E (⊥ c)", "relative_intensity": 24, "raman_active": true, "kinetic_energy": "O 60%, Sn 27%"}, {"frequency_cm-1": 222, "symmetry": "B2", "relative_intensity": null, "raman_active": true, "kinetic_energy": "Sn 63%, Bi 23%"}, {"frequency_cm-1": 239, "symmetry": "E (⊥ c)", "relative_intensity": 0, "raman_active": true, "kinetic_energy": "O 85%"}, {"frequency_cm-1": 247, "symmetry": "A1 (∥ c)", "relative_intensity": 0, "raman_active": true, "kinetic_energy": "Sn 48%, Bi 47%"}, {"frequency_cm-1": 253, "symmetry": "E (⊥ c)", "relative_intensity": 13, "raman_active": true, "kinetic_energy": "O 87%"}, {"frequency_cm-1": 293, "symmetry": "E (⊥ c)", "relative_intensity": 2, "raman_active": true, "kinetic_energy": "Cr 67%, O 15%"}, {"frequency_cm-1": 295, "symmetry": "B2", "relative_intensity": null, "raman_active": true, "kinetic_energy": "Cr 71%, O 23%"}, {"frequency_cm-1": 307, "symmetry": "B1", "relative_intensity": null, "raman_active": true, "kinetic_energy": "O 100%"}, {"frequency_cm-1": 311, "symmetry": "B1", "relative_intensity": null, "raman_active": true, "kinetic_energy": "O 100%"}, {"frequency_cm-1": 317, "symmetry": "E (⊥ c)", "relative_intensity": 29, "raman_active": true, "kinetic_energy": "Cr 69%, O 17%"}, {"frequency_cm-1": 328, "symmetry": "A1 (∥ c)", "relative_intensity": 5, "raman_active": true, "kinetic_energy": "Cr 63%, Sn 21%"}, {"frequency_cm-1": 347, "symmetry": "A2", "relative_intensity": null, "raman_active": false, "kinetic_energy": "O 100%"}, {"frequency_cm-1": 461, "symmetry": "A1 (∥ c)", "relative_intensity": 100, "raman_active": true, "kinetic_energy": "O 71%, Cr 22%", "motion": "stretches Cr–O"}, {"frequency_cm-1": 479, "symmetry": "E (⊥ c)", "relative_intensity": 0, "raman_active": true, "kinetic_energy": "O 98%"}, {"frequency_cm-1": 483, "symmetry": "E (⊥ c)", "relative_intensity": 0, "raman_active": true, "kinetic_energy": "O 94%", "motion": "stretches Cr–O"}, {"frequency_cm-1": 514, "symmetry": "E (⊥ c)", "relative_intensity": 47, "raman_active": true, "kinetic_energy": "O 96%", "motion": "stretches Cr–O"}, {"frequency_cm-1": 519, "symmetry": "B2", "relative_intensity": null, "raman_active": true, "kinetic_energy": "O 93%", "motion": "stretches Cr–O"}, {"frequency_cm-1": 527, "symmetry": "E (⊥ c)", "relative_intensity": 0, "raman_active": true, "kinetic_energy": "O 97%", "motion": "stretches Sn–O and Cr–O"}, {"frequency_cm-1": 538, "symmetry": "A1 (∥ c)", "relative_intensity": 9, "raman_active": true, "kinetic_energy": "O 97%"}, {"frequency_cm-1": 556, "symmetry": "A1 (∥ c)", "relative_intensity": 0, "raman_active": true, "kinetic_energy": "O 99%"}, {"frequency_cm-1": 558, "symmetry": "E (⊥ c)", "relative_intensity": 20, "raman_active": true, "kinetic_energy": "O 95%", "motion": "stretches Sn–O"}, {"frequency_cm-1": 577, "symmetry": "B2", "relative_intensity": null, "raman_active": true, "kinetic_energy": "O 89%"}, {"frequency_cm-1": 595, "symmetry": "E (⊥ c)", "relative_intensity": 76, "raman_active": true, "kinetic_energy": "O 92%", "motion": "stretches Sn–O"}, {"frequency_cm-1": 614, "symmetry": "B2", "relative_intensity": null, "raman_active": true, "kinetic_energy": "O 83%, Cr 15%"}, {"frequency_cm-1": 622, "symmetry": "A1 (∥ c)", "relative_intensity": 0, "raman_active": true, "kinetic_energy": "O 100%", "motion": "stretches Sn–O and Cr–O"}, {"frequency_cm-1": 634, "symmetry": "B2", "relative_intensity": null, "raman_active": true, "kinetic_energy": "O 98%"}, {"frequency_cm-1": 660, "symmetry": "B2", "relative_intensity": null, "raman_active": true, "kinetic_energy": "O 96%", "motion": "stretches Sn–O"}, {"frequency_cm-1": 682, "symmetry": "A1 (∥ c)", "relative_intensity": 0, "raman_active": true, "kinetic_energy": "O 99%", "motion": "stretches Sn–O"}, {"frequency_cm-1": 702, "symmetry": "A1 (∥ c)", "relative_intensity": 0, "raman_active": true, "kinetic_energy": "O 100%", "motion": "stretches Sn–O"}, {"frequency_cm-1": 725, "symmetry": "B2", "relative_intensity": null, "raman_active": true, "kinetic_energy": "O 99%", "motion": "stretches Sn–O"}]}, "ground_state": {"method": "r²SCAN+U", "program": "dft", "energy_above_hull_meV_per_atom": 82, "magnetic_order": "antiferromagnetic"}, "notes_on_the_results": {"notes": ["The Born charges, as means over directions and each element's atoms, are 5.02 for Bi, 3.24 for Cr, 4.44 for Sn and −2.12 for O. A line's dipole needn't follow from the mean Born charges, since their principal values run from 2.31 to 3.88 for Cr and from −3.11 to −1.20 for O.", "The remaining notes are on the crystal's structure and ground state.", "The ground state's band edges weren't searched for again with spin–orbit coupling, so its gap with that may be too wide."]}, "run_times": {"this_property": ["r²SCAN+U finite-difference Γ-point phonons with their ground state (36 atoms, 100 k-points, spin-polarised): 26 min on 16 vCPUs (Intel Xeon).", "r²SCAN+U single point with Berry-phase polarisation, 22 runs (36 atoms, 6×6×6 k-mesh, spin-polarised): 45 s to 7.5 min each on 16 vCPUs, summing to 88 min.", "HSE06 single point (36 atoms, 32 k-points, spin-polarised): 2.9 min on 16 vCPUs (Intel Xeon).", "HSE06 DFPT permittivity and Born charges with their ground state (36 atoms, 32 k-points, further k-points of its own for the field's response, spin-polarised): 10 min on 32 vCPUs (AMD EPYC).", "Together these used 37 vCPU-hours."]}}